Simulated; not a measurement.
{"subject": "A step of wet etching: the Si–N bond of Si(NH₂)₂F–N(SiH₃)₂, attacked in water by H₃O⁺ (hydrolysis), with 3 further water molecules", "context": "The cluster is a free molecule that stands for one site of silicon nitride, with no lattice to hold it. The etchant is met in acid baths. Clusters and etchants are crossed systematically, so this needn't be a workable etch, and one step's rate isn't a film's etch rate.", "cluster_smiles": "N[Si:1](N)(F)[N:2]([SiH3])[SiH3]", "etchant_smiles": "[OH3+:3]", "numbered_atoms": "1 is the centre, 2 leaves it, and 3 or an atom like it attacks. Protons on N, O, S and halogens are free to move, so the names are of the starting forms.", "total_charge": 1, "method": {"search": "A learned potential (OrbMol-v2), with a correction for the solvent that we fitted to DFT, searched at random for the complexes, intermediates and saddles, with protons passing directly or by way of the other molecules. It kept only paths on which the named etchant breaks the named bond, though a water may bind the centre too, and which leave the cluster's other bonds whole. So an attack by another of the molecules, on another bond or on a capping group may be faster. Most of that search ran on a quicker network that we taught to copy the potential, which then refined the lowest. All structures are closed shells, so no path by way of radicals, or of the solid's own electrons and holes, was searched.", "structures_and_vibrations": "B3LYP-D4 in PySCF, in a C-PCM continuum of water with SMD's radii (but at least 2 Å for metals), then converged the lowest candidates, followed each saddle downhill to both its ends by relaxations in short steps, and gave the vibrations, by differences of its forces. Its basis is def2-SVP on H to F, and def2-TZVP on heavier atoms without the main groups' f functions, with diffuse functions on N, chalcogens and halogens. Every structure, vibration and energy here is from DFT or beyond. ", "energies": "Final energies are single points by PySCF, in the def2-TZVPD basis with density fitting, in SMD's continuum of water at 25 °C, with SMD18's radii for Br and I and at least 2 Å for each metal. Elements past Kr have def2's scalar-relativistic core potentials, and there is no other relativity, no spin–orbit coupling and no counterpoise correction. The second continuum is C-PCM, with 1.2 times the van der Waals radii (1.32 Å for H, and at least 2.4 Å for metals) and no surface tensions. The values in a vacuum are on the same structures. There most ions with two or more negative charges don't bind their last electrons, which only the basis holds in. CCSD(T) is a composite estimate of its basis limit in a vacuum, with ωB97M-V's solvation energy added: Hartree–Fock in quadruple zeta, MP2's correlation extrapolated from triple and quadruple zeta (both by PySCF), and Psi4's DLPNO-CCSD(T) less its local MP2 in triple zeta, with its normal cut-offs, but for a tight one on pairs and looser ones on triples. The bases are jun-cc-pV(n+d)Z for H, B to F and Al to Cl, cc-pwCVnZ for the d block, and aug-cc-pwCVnZ less its highest diffuse shell for the heavier p block, with core potentials from Cu on. The d block's outer cores and the heavier p block's d shells are correlated, and other cores are frozen. On 14 small reactions of ours, the local approximation was 0.014 eV (0.6% of their mean size) from canonical CCSD(T) on average, and at most 0.04 eV (3%), and bound every complex a little too weakly.", "charges_and_bond_orders": "Charges, Wiberg's bond orders (both in intrinsic atomic orbitals) and frontier levels are ωB97M-V's in SMD. Atoms are numbered by their lines in that point's own structure, and angles are in degrees.", "free_energies": "A free energy adds to each method's energy the zero-point and thermal terms of a rigid rotor and harmonic oscillator, with Grimme's free-rotor entropy for soft modes, at 1 mol/L. Each state is the lowest arrangement that was found for it, with no symmetry number or entropy of conformers, so values are for one bond. Changes of conformer and of hydrogen bonds, the moves of protons away from an intermediate's centre or within the reactants' and products' complexes, and a metal's uptake of water are all taken to be fast.", "barriers_and_rates": "The barrier is the largest rise in free energy along the path, from the separate reactants, their complex, or any intermediate that is reached before that rise's top. B3LYP-D4, with estimated thermal terms, judges which minima off the path are so reached. But where such a minimum seemed deep enough to raise the barrier, and its way in lay within about 30 kJ/mol of that top, ωB97M-V at 25 °C settles it for all methods. Every method's barrier is along the path that is lowest by ωB97M-V, which needn't be its own lowest. Rates are Eyring's, with no tunnelling or recrossing. The continuum is that of pure water at 25 °C at every temperature, which is a rough stand-in for a hot or concentrated bath, and its own entropy is counted in the energy. Bringing molecules together costs a gas's entropy here, so a barrier from the separate reactants probably grows too fast with temperature, by roughly 15 kJ/mol in 100 K, and these rates give no reliable activation energy."}, "known_errors": "These calculations missed their check against measurements, in every method. On 31 measured rates of molecules in water, ωB97M-V's barriers are 13 kJ/mol (17%) off on average, which is over a hundredfold in rate. It orders 49 of 53 clearly different pairs of molecules' rates rightly, but its differences are about as far off as the measured ones are large. Against 19 etch rates of Si, Ge and their compounds, each taken as one site's barrier, it's 27 kJ/mol (30%) off, and orders only 16 of 21 clear pairs rightly, so it doesn't predict selectivities. Its 22 activation energies are 30 kJ/mol (51%) too low on average. No molecule tested an oxidation, fluoride's attack on Si, or any bond of Si or Ge but Si–O, and nothing tested HfO₂, ZrO₂, a low-k film or any III–V compound but AlN. For Si–N bonds, ωB97M-V's barriers are 38 kJ/mol (40%) too low on average against six etch rates of silicon nitride, and they wrongly make it faster than silica in dilute HF. Water's own path also runs in such a bath, so a barrier above water's doesn't mean that this etchant slows the step. In our own tests, three new searches in place of the one, with an earlier and less thorough way of following them up, moved 102 barriers by 4 kJ/mol (6%) on average, 13 of them by over 10, and by at most 26. Converging and vibrating the structures again in a triple-zeta basis on every atom moved 21 smaller cases' barriers by 1.2 kJ/mol (1.4%) on average, and by at most 4. The forces leave out the grid's response. Adding it, on a finer grid, moved 34 structures' free energies by 0.3 kJ/mol on average (0.4% of a typical barrier), and by at most 3.", "separate_reactants": {"about": "The zero of every level is the cluster alone at 1 mol/L, and the etchant together with its waters at 1 mol/L, each in the continuum.", "cluster": {"centre": "Si2", "centre's_charge": 1.84, "centre's_neighbours": [{"atoms": "Si2–N5", "group": "N(Si)(Si), which leaves", "length_ang": 1.726, "bond_order": 0.73, "charge": -1.35, "hydrogen_bonds_accepted": 0}, {"atoms": "Si2–N1", "group": "NH₂", "length_ang": 1.691, "bond_order": 0.86, "charge": -1.05, "hydrogen_bonds_accepted": 0, "angle_from_the_leaving_atom": 110}, {"atoms": "Si2–N3", "group": "NH₂", "length_ang": 1.693, "bond_order": 0.84, "charge": -1.05, "hydrogen_bonds_accepted": 0, "angle_from_the_leaving_atom": 114}, {"atoms": "Si2–F4", "group": "F", "length_ang": 1.635, "bond_order": 0.59, "charge": -0.6, "hydrogen_bonds_accepted": 0, "angle_from_the_leaving_atom": 105}], "highest_filled_eV": -9.844, "lowest_empty_eV": 0.848}, "etchant_with_its_waters": {"molecules": "H₃O⁺ + 3 H₂O", "highest_filled_eV": -12.24, "imaginary_modes_counted_as_real_per_cm": ["30i"]}}, "mechanism": "associative: the centre takes a new group, and the bond breaks afterwards", "lowest_path_found": [{"point": "the reactants' complex", "molecules": "Si₃H₁₁N₃F⁺ + 4 H₂O", "free_energy_at_25_C_kJ_per_mol": {"ωB97M-V": 10.3, "PBE0-D3(BJ)": 2.3, "r²SCAN-D4": 7.3, "LC-ωPBE-D3(BJ)": 8.8, "ωB97M-V in C-PCM": 7.9}, "energy_without_thermal_terms_by_ωB97M-V_kJ_per_mol": -64.5, "centre": "Si2", "centre's_charge": 1.88, "centre's_neighbours": [{"atoms": "Si2–N5", "group": "N(Si)(Si), which leaves", "length_ang": 1.69, "bond_order": 0.84, "charge": -1.33, "hydrogen_bonds_accepted": 0}, {"atoms": "Si2–N1", "group": "NH₃", "length_ang": 1.801, "bond_order": 0.6, "charge": -0.82, "hydrogen_bonds_accepted": 0, "angle_from_the_leaving_atom": 112}, {"atoms": "Si2–N3", "group": "NH₂", "length_ang": 1.69, "bond_order": 0.87, "charge": -1.02, "hydrogen_bonds_accepted": 1, "angle_from_the_leaving_atom": 114}, {"atoms": "Si2–F4", "group": "F", "length_ang": 1.611, "bond_order": 0.64, "charge": -0.57, "hydrogen_bonds_accepted": 0, "angle_from_the_leaving_atom": 109}]}, {"point": "saddle 1", "what": "Between the two ends of its descents, Si2–O9 forms.", "unstable_mode_per_cm": "60i", "that_mode_mostly_changes": ["Si2–O9"], "free_energy_at_25_C_kJ_per_mol": {"ωB97M-V": 22.1, "PBE0-D3(BJ)": 21.0, "r²SCAN-D4": 21.3, "LC-ωPBE-D3(BJ)": 24.8, "ωB97M-V in C-PCM": 16.9}, "energy_without_thermal_terms_by_ωB97M-V_kJ_per_mol": -56.3, "centre": "Si2", "centre's_charge": 1.87, "centre's_neighbours": [{"atoms": "Si2–N5", "group": "N(Si)(Si), which leaves", "length_ang": 1.695, "bond_order": 0.82, "charge": -1.33, "hydrogen_bonds_accepted": 0}, {"atoms": "Si2–N1", "group": "NH₃", "length_ang": 1.821, "bond_order": 0.58, "charge": -0.8, "hydrogen_bonds_accepted": 0, "angle_from_the_leaving_atom": 110}, {"atoms": "Si2–N3", "group": "NH₂", "length_ang": 1.694, "bond_order": 0.86, "charge": -1.01, "hydrogen_bonds_accepted": 1, "angle_from_the_leaving_atom": 122}, {"atoms": "Si2–F4", "group": "F", "length_ang": 1.618, "bond_order": 0.62, "charge": -0.58, "hydrogen_bonds_accepted": 0, "angle_from_the_leaving_atom": 107}, {"atoms": "Si2–O9", "group": "OH₂", "length_ang": 2.828, "bond_order": 0.06, "charge": -0.8, "hydrogen_bonds_accepted": 0, "angle_from_the_leaving_atom": 83}]}, {"point": "intermediate 1", "what": "an adduct", "molecules": "Si₃H₁₃N₃OF⁺ + 3 H₂O", "free_energy_at_25_C_kJ_per_mol": {"ωB97M-V": -3.1, "PBE0-D3(BJ)": -5.9, "r²SCAN-D4": -7.5, "LC-ωPBE-D3(BJ)": -6.0, "ωB97M-V in C-PCM": -4.8}, "energy_without_thermal_terms_by_ωB97M-V_kJ_per_mol": -85.2, "centre": "Si2", "centre's_charge": 1.82, "centre's_neighbours": [{"atoms": "Si2–N5", "group": "N(Si)(Si), which leaves", "length_ang": 1.736, "bond_order": 0.72, "charge": -1.34, "hydrogen_bonds_accepted": 0}, {"atoms": "Si2–N1", "group": "NH₂", "length_ang": 1.715, "bond_order": 0.82, "charge": -1.01, "hydrogen_bonds_accepted": 1, "angle_from_the_leaving_atom": 122}, {"atoms": "Si2–N3", "group": "NH₃", "length_ang": 1.965, "bond_order": 0.45, "charge": -0.76, "hydrogen_bonds_accepted": 0, "angle_from_the_leaving_atom": 94}, {"atoms": "Si2–F4", "group": "F", "length_ang": 1.636, "bond_order": 0.6, "charge": -0.59, "hydrogen_bonds_accepted": 0, "angle_from_the_leaving_atom": 117}, {"atoms": "Si2–O8", "group": "OH₂", "length_ang": 1.853, "bond_order": 0.44, "charge": -0.71, "hydrogen_bonds_accepted": 0, "angle_from_the_leaving_atom": 93}]}, {"point": "saddle 2", "what": "Between the two ends of its descents, H26 moves from O9 to O11.", "unstable_mode_per_cm": "461i", "that_mode_mostly_changes": ["O9–H26", "O11–H26"], "free_energy_at_25_C_kJ_per_mol": {"ωB97M-V": 7.8, "PBE0-D3(BJ)": 0.7, "r²SCAN-D4": -3.3, "LC-ωPBE-D3(BJ)": 2.3, "ωB97M-V in C-PCM": 8.3}, "energy_without_thermal_terms_by_ωB97M-V_kJ_per_mol": -74.4, "centre": "Si2", "centre's_charge": 1.82, "centre's_neighbours": [{"atoms": "Si2–N5", "group": "N(Si)(Si), which leaves", "length_ang": 1.739, "bond_order": 0.73, "charge": -1.34, "hydrogen_bonds_accepted": 0}, {"atoms": "Si2–N1", "group": "NH₃", "length_ang": 1.995, "bond_order": 0.43, "charge": -0.76, "hydrogen_bonds_accepted": 0, "angle_from_the_leaving_atom": 93}, {"atoms": "Si2–N3", "group": "NH₂", "length_ang": 1.725, "bond_order": 0.8, "charge": -1.01, "hydrogen_bonds_accepted": 1, "angle_from_the_leaving_atom": 123}, {"atoms": "Si2–F4", "group": "F", "length_ang": 1.647, "bond_order": 0.58, "charge": -0.6, "hydrogen_bonds_accepted": 0, "angle_from_the_leaving_atom": 116}, {"atoms": "Si2–O9", "group": "OH", "length_ang": 1.805, "bond_order": 0.49, "charge": -0.77, "hydrogen_bonds_accepted": 1, "angle_from_the_leaving_atom": 92}], "other_changing_bonds": [{"atoms": "O9–H26", "length_ang": 1.235, "bond_order": 0.39}, {"atoms": "O11–H26", "length_ang": 1.179, "bond_order": 0.45}]}, {"point": "intermediate 2", "what": "an adduct", "molecules": "Si₃H₁₂N₃OF + H₃O⁺ + 2 H₂O", "free_energy_at_25_C_kJ_per_mol": {"ωB97M-V": 3.2, "PBE0-D3(BJ)": -4.7, "r²SCAN-D4": -10.5, "LC-ωPBE-D3(BJ)": -2.2, "ωB97M-V in C-PCM": 10.6}, "energy_without_thermal_terms_by_ωB97M-V_kJ_per_mol": -85.1, "centre": "Si2", "centre's_charge": 1.81, "centre's_neighbours": [{"atoms": "Si2–N5", "group": "N(Si)(Si), which leaves", "length_ang": 1.751, "bond_order": 0.71, "charge": -1.33, "hydrogen_bonds_accepted": 0}, {"atoms": "Si2–N1", "group": "NH₂", "length_ang": 1.743, "bond_order": 0.75, "charge": -0.99, "hydrogen_bonds_accepted": 1, "angle_from_the_leaving_atom": 123}, {"atoms": "Si2–N3", "group": "NH₃", "length_ang": 2.008, "bond_order": 0.41, "charge": -0.76, "hydrogen_bonds_accepted": 0, "angle_from_the_leaving_atom": 93}, {"atoms": "Si2–F4", "group": "F", "length_ang": 1.715, "bond_order": 0.49, "charge": -0.63, "hydrogen_bonds_accepted": 0, "angle_from_the_leaving_atom": 94}, {"atoms": "Si2–O9", "group": "OH", "length_ang": 1.689, "bond_order": 0.68, "charge": -0.87, "hydrogen_bonds_accepted": 1, "angle_from_the_leaving_atom": 116}]}, {"point": "saddle 3", "what": "Between the two ends of its descents, H24 moves from O8 to O10 and H28 moves from O10 to N1.", "unstable_mode_per_cm": "453i", "that_mode_mostly_changes": ["O10–H24", "O8–H24"], "free_energy_at_25_C_kJ_per_mol": {"ωB97M-V": -0.6, "PBE0-D3(BJ)": -9.8, "r²SCAN-D4": -16.1, "LC-ωPBE-D3(BJ)": -6.9, "ωB97M-V in C-PCM": 5.6}, "energy_without_thermal_terms_by_ωB97M-V_kJ_per_mol": -84.0, "note": "By ωB97M-V, with the thermal terms, it lies under a neighbouring minimum, and so is no barrier from that side.", "centre": "Si2", "centre's_charge": 1.81, "centre's_neighbours": [{"atoms": "Si2–N5", "group": "N(Si)(Si), which leaves", "length_ang": 1.749, "bond_order": 0.71, "charge": -1.33, "hydrogen_bonds_accepted": 0}, {"atoms": "Si2–N1", "group": "NH₂", "length_ang": 1.75, "bond_order": 0.74, "charge": -0.98, "hydrogen_bonds_accepted": 1, "angle_from_the_leaving_atom": 122}, {"atoms": "Si2–N3", "group": "NH₃", "length_ang": 2.007, "bond_order": 0.41, "charge": -0.76, "hydrogen_bonds_accepted": 0, "angle_from_the_leaving_atom": 93}, {"atoms": "Si2–F4", "group": "F", "length_ang": 1.715, "bond_order": 0.49, "charge": -0.63, "hydrogen_bonds_accepted": 0, "angle_from_the_leaving_atom": 94}, {"atoms": "Si2–O9", "group": "OH", "length_ang": 1.686, "bond_order": 0.69, "charge": -0.87, "hydrogen_bonds_accepted": 1, "angle_from_the_leaving_atom": 117}], "other_changing_bonds": [{"atoms": "N1–H28", "length_ang": 1.662, "bond_order": 0.17}, {"atoms": "O8–H24", "length_ang": 1.17, "bond_order": 0.46}, {"atoms": "O10–H24", "length_ang": 1.251, "bond_order": 0.38}, {"atoms": "O10–H28", "length_ang": 1.028, "bond_order": 0.67}]}, {"point": "intermediate 3", "what": "an adduct", "molecules": "Si₃H₁₃N₃OF⁺ + 3 H₂O", "free_energy_at_25_C_kJ_per_mol": {"ωB97M-V": -57.4, "PBE0-D3(BJ)": -59.5, "r²SCAN-D4": -63.1, "LC-ωPBE-D3(BJ)": -60.8, "ωB97M-V in C-PCM": -61.3}, "energy_without_thermal_terms_by_ωB97M-V_kJ_per_mol": -141.8, "centre": "Si2", "centre's_charge": 1.86, "centre's_neighbours": [{"atoms": "Si2–N5", "group": "N(Si)(Si), which leaves", "length_ang": 1.734, "bond_order": 0.7, "charge": -1.35, "hydrogen_bonds_accepted": 0}, {"atoms": "Si2–N1", "group": "NH₃", "length_ang": 1.96, "bond_order": 0.46, "charge": -0.76, "hydrogen_bonds_accepted": 0, "angle_from_the_leaving_atom": 94}, {"atoms": "Si2–N3", "group": "NH₃", "length_ang": 1.946, "bond_order": 0.46, "charge": -0.76, "hydrogen_bonds_accepted": 0, "angle_from_the_leaving_atom": 95}, {"atoms": "Si2–F4", "group": "F", "length_ang": 1.637, "bond_order": 0.6, "charge": -0.59, "hydrogen_bonds_accepted": 0, "angle_from_the_leaving_atom": 115}, {"atoms": "Si2–O9", "group": "OH", "length_ang": 1.639, "bond_order": 0.78, "charge": -0.89, "hydrogen_bonds_accepted": 1, "angle_from_the_leaving_atom": 119}]}, {"point": "saddle 4", "what": "Between the two ends of its descents, Si2–O10 forms.", "unstable_mode_per_cm": "43i", "that_mode_mostly_changes": ["Si2–O10"], "free_energy_at_25_C_kJ_per_mol": {"ωB97M-V": -42.4, "PBE0-D3(BJ)": -35.6, "r²SCAN-D4": -42.8, "LC-ωPBE-D3(BJ)": -40.6, "ωB97M-V in C-PCM": -44.6}, "energy_without_thermal_terms_by_ωB97M-V_kJ_per_mol": -133.2, "centre": "Si2", "centre's_charge": 1.83, "centre's_neighbours": [{"atoms": "Si2–N5", "group": "N(Si)(Si), which leaves", "length_ang": 1.744, "bond_order": 0.69, "charge": -1.34, "hydrogen_bonds_accepted": 0}, {"atoms": "Si2–N1", "group": "NH₃", "length_ang": 1.919, "bond_order": 0.48, "charge": -0.75, "hydrogen_bonds_accepted": 0, "angle_from_the_leaving_atom": 99}, {"atoms": "Si2–N3", "group": "NH₃", "length_ang": 1.939, "bond_order": 0.48, "charge": -0.75, "hydrogen_bonds_accepted": 0, "angle_from_the_leaving_atom": 99}, {"atoms": "Si2–F4", "group": "F", "length_ang": 1.662, "bond_order": 0.55, "charge": -0.6, "hydrogen_bonds_accepted": 0, "angle_from_the_leaving_atom": 103}, {"atoms": "Si2–O9", "group": "OH", "length_ang": 1.658, "bond_order": 0.73, "charge": -0.91, "hydrogen_bonds_accepted": 0, "angle_from_the_leaving_atom": 108}, {"atoms": "Si2–O10", "group": "OH₂", "length_ang": 2.777, "bond_order": 0.09, "charge": -0.79, "hydrogen_bonds_accepted": 0, "angle_from_the_leaving_atom": 174}]}, {"point": "intermediate 4", "what": "an adduct", "molecules": "Si₃H₁₅N₃O₂F⁺ + 2 H₂O", "free_energy_at_25_C_kJ_per_mol": {"ωB97M-V": -56.2, "PBE0-D3(BJ)": -52.4, "r²SCAN-D4": -60.1, "LC-ωPBE-D3(BJ)": -59.6, "ωB97M-V in C-PCM": -56.7}, "energy_without_thermal_terms_by_ωB97M-V_kJ_per_mol": -153.0, "centre": "Si2", "centre's_charge": 1.8, "centre's_neighbours": [{"atoms": "Si2–N5", "group": "N(Si)(Si), which leaves", "length_ang": 1.795, "bond_order": 0.64, "charge": -1.33, "hydrogen_bonds_accepted": 0}, {"atoms": "Si2–N1", "group": "NH₃", "length_ang": 1.942, "bond_order": 0.47, "charge": -0.75, "hydrogen_bonds_accepted": 0, "angle_from_the_leaving_atom": 94}, {"atoms": "Si2–N3", "group": "NH₃", "length_ang": 1.938, "bond_order": 0.47, "charge": -0.74, "hydrogen_bonds_accepted": 0, "angle_from_the_leaving_atom": 93}, {"atoms": "Si2–F4", "group": "F", "length_ang": 1.695, "bond_order": 0.51, "charge": -0.62, "hydrogen_bonds_accepted": 0, "angle_from_the_leaving_atom": 94}, {"atoms": "Si2–O9", "group": "OH₂", "length_ang": 1.948, "bond_order": 0.38, "charge": -0.7, "hydrogen_bonds_accepted": 0, "angle_from_the_leaving_atom": 177}, {"atoms": "Si2–O10", "group": "OH", "length_ang": 1.715, "bond_order": 0.6, "charge": -0.87, "hydrogen_bonds_accepted": 1, "angle_from_the_leaving_atom": 96}]}, {"point": "saddle 5", "what": "Between the two ends of its descents, H27 moves from O9 to O10, H28 moves from O11 to N5 and H30 moves from O10 to O11.", "unstable_mode_per_cm": "392i", "that_mode_mostly_changes": ["O10–H30", "O11–H30"], "free_energy_at_25_C_kJ_per_mol": {"ωB97M-V": -11.4, "PBE0-D3(BJ)": -14.4, "r²SCAN-D4": -26.9, "LC-ωPBE-D3(BJ)": -18.1, "ωB97M-V in C-PCM": -3.9}, "energy_without_thermal_terms_by_ωB97M-V_kJ_per_mol": -106.9, "centre": "Si2", "centre's_charge": 1.79, "centre's_neighbours": [{"atoms": "Si2–N5", "group": "N(Si)(Si), which leaves", "length_ang": 1.889, "bond_order": 0.56, "charge": -1.28, "hydrogen_bonds_accepted": 1}, {"atoms": "Si2–N1", "group": "NH₃", "length_ang": 2.008, "bond_order": 0.42, "charge": -0.75, "hydrogen_bonds_accepted": 0, "angle_from_the_leaving_atom": 174}, {"atoms": "Si2–N3", "group": "NH₃", "length_ang": 1.976, "bond_order": 0.45, "charge": -0.74, "hydrogen_bonds_accepted": 0, "angle_from_the_leaving_atom": 92}, {"atoms": "Si2–F4", "group": "F", "length_ang": 1.717, "bond_order": 0.48, "charge": -0.63, "hydrogen_bonds_accepted": 0, "angle_from_the_leaving_atom": 91}, {"atoms": "Si2–O8", "group": "OH", "length_ang": 1.724, "bond_order": 0.61, "charge": -0.93, "hydrogen_bonds_accepted": 0, "angle_from_the_leaving_atom": 95}, {"atoms": "Si2–O9", "group": "OH", "length_ang": 1.746, "bond_order": 0.57, "charge": -0.88, "hydrogen_bonds_accepted": 1, "angle_from_the_leaving_atom": 96}], "other_changing_bonds": [{"atoms": "N5–H28", "length_ang": 1.659, "bond_order": 0.18}, {"atoms": "O9–H27", "length_ang": 1.563, "bond_order": 0.17}, {"atoms": "O10–H30", "length_ang": 1.271, "bond_order": 0.36}, {"atoms": "O11–H28", "length_ang": 1.04, "bond_order": 0.65}, {"atoms": "O11–H30", "length_ang": 1.152, "bond_order": 0.47}]}, {"point": "intermediate 5", "what": "an adduct", "molecules": "Si₃H₁₅N₃O₂F⁺ + 2 H₂O", "free_energy_at_25_C_kJ_per_mol": {"ωB97M-V": -62.8, "PBE0-D3(BJ)": -56.4, "r²SCAN-D4": -64.1, "LC-ωPBE-D3(BJ)": -65.7, "ωB97M-V in C-PCM": -68.0}, "energy_without_thermal_terms_by_ωB97M-V_kJ_per_mol": -162.5, "centre": "Si2", "centre's_charge": 1.81, "centre's_neighbours": [{"atoms": "Si2–N5", "group": "NH(Si)(Si), which leaves", "length_ang": 1.997, "bond_order": 0.43, "charge": -1.09, "hydrogen_bonds_accepted": 0}, {"atoms": "Si2–N1", "group": "NH₃", "length_ang": 1.957, "bond_order": 0.46, "charge": -0.76, "hydrogen_bonds_accepted": 0, "angle_from_the_leaving_atom": 173}, {"atoms": "Si2–N3", "group": "NH₃", "length_ang": 1.956, "bond_order": 0.47, "charge": -0.75, "hydrogen_bonds_accepted": 0, "angle_from_the_leaving_atom": 89}, {"atoms": "Si2–F4", "group": "F", "length_ang": 1.706, "bond_order": 0.49, "charge": -0.62, "hydrogen_bonds_accepted": 0, "angle_from_the_leaving_atom": 88}, {"atoms": "Si2–O8", "group": "OH", "length_ang": 1.712, "bond_order": 0.63, "charge": -0.92, "hydrogen_bonds_accepted": 0, "angle_from_the_leaving_atom": 91}, {"atoms": "Si2–O9", "group": "OH", "length_ang": 1.719, "bond_order": 0.6, "charge": -0.9, "hydrogen_bonds_accepted": 1, "angle_from_the_leaving_atom": 93}], "imaginary_modes_counted_as_real_per_cm": ["55i"]}, {"point": "saddle 6", "what": "Between the two ends of its descents, Si2–N5 breaks.", "unstable_mode_per_cm": "99i", "that_mode_mostly_changes": ["Si2–N5"], "free_energy_at_25_C_kJ_per_mol": {"ωB97M-V": -49.7, "PBE0-D3(BJ)": -41.0, "r²SCAN-D4": -52.1, "LC-ωPBE-D3(BJ)": -47.3, "ωB97M-V in C-PCM": -52.4}, "energy_without_thermal_terms_by_ωB97M-V_kJ_per_mol": -141.5, "centre": "Si2", "centre's_charge": 1.86, "centre's_neighbours": [{"atoms": "Si2–N5", "group": "NH(Si)(Si), which leaves", "length_ang": 2.694, "bond_order": 0.12, "charge": -1.14, "hydrogen_bonds_accepted": 0}, {"atoms": "Si2–N1", "group": "NH₃", "length_ang": 1.91, "bond_order": 0.49, "charge": -0.77, "hydrogen_bonds_accepted": 0, "angle_from_the_leaving_atom": 88}, {"atoms": "Si2–N3", "group": "NH₃", "length_ang": 1.886, "bond_order": 0.5, "charge": -0.77, "hydrogen_bonds_accepted": 0, "angle_from_the_leaving_atom": 179}, {"atoms": "Si2–F4", "group": "F", "length_ang": 1.682, "bond_order": 0.54, "charge": -0.61, "hydrogen_bonds_accepted": 0, "angle_from_the_leaving_atom": 86}, {"atoms": "Si2–O8", "group": "OH", "length_ang": 1.675, "bond_order": 0.7, "charge": -0.9, "hydrogen_bonds_accepted": 0, "angle_from_the_leaving_atom": 81}, {"atoms": "Si2–O9", "group": "OH", "length_ang": 1.688, "bond_order": 0.68, "charge": -0.87, "hydrogen_bonds_accepted": 1, "angle_from_the_leaving_atom": 80}]}, {"point": "the products' complex", "molecules": "SiH₈N₂O₂F⁺ + Si₂H₇N + 2 H₂O", "free_energy_at_25_C_kJ_per_mol": {"ωB97M-V": -94.8, "PBE0-D3(BJ)": -92.9, "r²SCAN-D4": -103.1, "LC-ωPBE-D3(BJ)": -92.7, "ωB97M-V in C-PCM": -96.9}, "energy_without_thermal_terms_by_ωB97M-V_kJ_per_mol": -184.5, "centre": "Si2", "centre's_charge": 1.9, "centre's_neighbours": [{"atoms": "Si2–N5", "group": "NH(Si)(Si), which leaves", "length_ang": 3.852, "bond_order": 0, "charge": -1.17, "hydrogen_bonds_accepted": 1}, {"atoms": "Si2–N1", "group": "NH₃", "length_ang": 1.937, "bond_order": 0.48, "charge": -0.77, "hydrogen_bonds_accepted": 0}, {"atoms": "Si2–N3", "group": "NH₃", "length_ang": 1.925, "bond_order": 0.47, "charge": -0.76, "hydrogen_bonds_accepted": 0}, {"atoms": "Si2–F4", "group": "F", "length_ang": 1.639, "bond_order": 0.57, "charge": -0.6, "hydrogen_bonds_accepted": 0}, {"atoms": "Si2–O9", "group": "OH", "length_ang": 1.649, "bond_order": 0.75, "charge": -0.91, "hydrogen_bonds_accepted": 0}, {"atoms": "Si2–O10", "group": "OH", "length_ang": 1.637, "bond_order": 0.76, "charge": -0.92, "hydrogen_bonds_accepted": 1}]}], "net_reaction": {"about": "That bond's reaction with the neutral reagent, between separate molecules in the continuum with no explicit water, each at 1 mol/L but for water, which is pure. Against eight measured equilibria, ωB97M-V's net reactions are 28 kJ/mol (109%) too favourable for the four in which HF replaces a borate's OH, and 6 (47%) off on average for the rest.", "smiles": "N[Si](N)(F)N([SiH3])[SiH3] + O >> N[Si](N)(O)F + [SiH3]N[SiH3]", "free_energy_at_25_C_kJ_per_mol": {"ωB97M-V": -40.2, "PBE0-D3(BJ)": -36.4, "r²SCAN-D4": -42.7, "LC-ωPBE-D3(BJ)": -33.9, "CCSD(T)": -40.5, "ωB97M-V in C-PCM": -43.6}, "energy_without_thermal_terms_by_ωB97M-V_kJ_per_mol": -21.1}, "other_saddles_or_held_points": {"about": "These are the structures' own B3LYP-D4 energies, with no thermal terms, above the reactants' complex. None is on the paths above.", "list": [{"between": ["intermediate 4", "an adduct"], "is_a_saddle": true, "energy_kJ_per_mol": -29.1, "changing_bonds_ang": ["O–H 1.52", "O–H 1.18", "O–H 1.03", "O–H 1.25"]}, {"between": ["the products' complex", "an adduct"], "is_a_saddle": true, "energy_kJ_per_mol": -1.5, "changing_bonds_ang": ["Si–N 2.47"]}, {"between": ["intermediate 2", "an adduct"], "is_a_saddle": true, "energy_kJ_per_mol": 11.8, "changing_bonds_ang": ["N–H 1.32", "O–H 1.21"]}, {"between": ["intermediate 3", "intermediate 1"], "is_a_saddle": true, "energy_kJ_per_mol": 18.0, "changing_bonds_ang": ["N–H 1.67", "O–H 1.57", "O–H 1.02", "O–H 1.25", "O–H 1.18", "O–H 1.03"]}, {"between": ["intermediate 3", "an adduct"], "is_a_saddle": true, "energy_kJ_per_mol": 23.8, "changing_bonds_ang": ["N–H 1.37", "O–H 1.49", "O–H 1.04", "O–H 1.17"]}]}, "starts_in_the_search": 10853, "series": ["Si–N(SiH₃)₂, with NH₂ or F on the centre, in which what changes is the number of F groups on the centre", "Si(NH₂)₂F–N(SiH₃)₂ with each etchant"], "structures_ang": {"the separate cluster": ["N -1.339 1.796 0.476", "Si -0.889 0.515 -0.531", "N -0.374 1.101 -2.033", "F -2.151 -0.463 -0.886", "N 0.255 -0.498 0.272", "Si 1.893 -0.564 -0.332", "Si -0.179 -1.486 1.644", "H -2.050 2.472 0.205", "H -1.213 1.762 1.484", "H -0.314 0.521 -2.866", "H 0.158 1.963 -2.122", "H 2.510 0.783 -0.389", "H 2.661 -1.410 0.616", "H 1.971 -1.177 -1.681", "H 0.676 -1.174 2.817", "H -0.023 -2.931 1.339", "H -1.594 -1.210 1.988"], "the reactants' complex": ["N 0.677 1.247 0.712", "Si 1.112 -0.501 0.755", "N -0.337 -1.299 1.106", "F 2.209 -0.515 1.935", "N 1.844 -1.012 -0.679", "Si 3.533 -0.607 -1.008", "Si 0.999 -1.908 -1.943", "O -1.157 1.870 2.686", "O -3.502 1.314 1.397", "O -2.467 -0.290 -0.598", "O -0.831 1.673 -1.612", "H 1.492 1.871 0.767", "H 0.025 1.513 1.506", "H -0.360 -2.318 1.053", "H -0.864 -0.988 1.925", "H 3.657 -0.265 -2.444", "H 4.419 -1.752 -0.695", "H 3.895 0.559 -0.171", "H 0.073 -2.887 -1.334", "H 2.040 -2.610 -2.729", "H 0.245 -0.992 -2.830", "H -1.783 -0.778 -0.084", "H -1.111 1.290 3.461", "H -2.032 1.671 2.261", "H -3.228 0.751 0.635", "H -3.885 2.110 0.999", "H -1.488 0.964 -1.415", "H -2.978 -0.962 -1.075", "H -0.360 1.366 -2.401", "H 0.164 1.483 -0.180"], "saddle 1": ["N 1.295 0.615 0.392", "Si -0.492 0.917 0.216", "N -1.099 0.240 -1.213", "F -0.441 2.507 -0.079", "N -1.267 0.721 1.710", "Si -2.449 -0.541 2.041", "Si -0.963 1.859 3.023", "O 0.523 0.794 -3.542", "O -0.096 -1.872 0.462", "O 1.777 -2.631 -1.378", "O 2.552 -0.064 -2.002", "H 1.470 -0.212 0.977", "H 1.774 1.411 0.834", "H -1.930 0.701 -1.591", "H -1.229 -0.771 -1.237", "H -1.839 -1.681 2.762", "H -3.072 -0.998 0.782", "H -3.478 0.066 2.921", "H -1.968 2.948 3.037", "H -1.032 1.114 4.302", "H 0.390 2.431 2.834", "H 1.935 0.274 -2.704", "H -0.082 0.593 -2.788", "H 0.247 0.198 -4.255", "H 0.153 -2.285 1.302", "H 0.564 -2.208 -0.197", "H 1.397 -3.041 -2.169", "H 2.124 -1.759 -1.681", "H 3.441 0.242 -2.237", "H 1.792 0.432 -0.522"], "intermediate 1": ["N 1.417 -0.215 0.807", "Si -0.007 -0.673 -0.031", "N 0.808 -2.397 -0.503", "F -1.161 -1.569 0.705", "N -0.286 -0.224 -1.685", "Si 1.057 0.296 -2.668", "Si -1.908 -0.018 -2.303", "O -0.932 0.799 0.613", "O -1.363 0.802 3.162", "O -0.178 3.173 -0.182", "O 0.814 -0.781 3.607", "H 2.310 -0.672 0.628", "H 1.560 0.761 1.059", "H 0.153 -2.965 -1.051", "H 1.055 -2.955 0.322", "H 0.584 0.402 -4.069", "H 1.576 1.622 -2.242", "H 2.172 -0.680 -2.582", "H -2.860 -0.708 -1.404", "H -2.289 1.415 -2.400", "H -1.998 -0.605 -3.662", "H -1.148 0.824 1.610", "H -0.628 1.716 0.321", "H 1.661 -2.320 -1.067", "H -0.642 0.189 3.460", "H -2.194 0.364 3.402", "H 0.571 3.118 -0.798", "H 0.140 3.731 0.546", "H 0.622 -1.722 3.741", "H 1.094 -0.709 2.664"], "saddle 2": ["N 0.002 -2.874 0.193", "Si -0.896 -1.104 0.383", "N -1.148 -1.083 -1.324", "F -1.914 -1.914 1.394", "N 0.486 -0.369 1.138", "Si 2.152 -0.585 0.670", "Si 0.231 0.711 2.494", "O 0.858 2.594 -1.223", "O -1.894 0.377 0.648", "O 0.823 0.399 -2.776", "O -1.602 2.489 -0.484", "H 0.765 -2.916 -0.492", "H 0.384 -3.205 1.085", "H -1.077 -1.937 -1.873", "H -1.905 -0.503 -1.682", "H 2.878 -1.486 1.604", "H 2.846 0.725 0.662", "H 2.211 -1.180 -0.686", "H -0.069 2.107 2.098", "H -0.833 0.211 3.393", "H 1.514 0.730 3.248", "H 1.071 3.372 -1.761", "H -0.676 -3.586 -0.100", "H 0.936 1.813 -1.835", "H -2.839 0.234 0.813", "H -1.742 1.456 0.068", "H 0.186 -0.153 -2.253", "H 1.649 -0.109 -2.780", "H -1.777 3.203 0.152", "H -0.621 2.582 -0.772"], "intermediate 2": ["N 1.293 1.322 -0.283", "Si 0.389 0.200 0.698", "N -1.077 0.315 -0.670", "F 1.730 -0.049 1.737", "N -0.661 0.721 1.998", "Si -0.403 0.015 3.575", "Si -1.816 2.014 1.905", "O 0.647 -1.236 -3.593", "O 0.351 -1.445 0.320", "O 2.429 0.003 -2.403", "O -0.361 -2.785 -1.890", "H 2.087 1.763 0.182", "H 0.788 2.032 -0.812", "H -1.420 1.258 -0.878", "H -1.891 -0.246 -0.401", "H 0.673 0.676 4.355", "H -0.107 -1.432 3.470", "H -1.669 0.180 4.340", "H -3.206 1.526 1.700", "H -1.789 2.803 3.161", "H -1.475 2.904 0.766", "H -0.016 -0.595 -3.906", "H -0.755 -0.065 -1.567", "H 1.419 -0.693 -3.072", "H -0.159 -2.333 -1.026", "H 1.013 -1.968 0.797", "H 3.094 -0.618 -2.064", "H 2.040 0.466 -1.592", "H -1.328 -2.850 -1.937", "H 0.178 -1.881 -2.910"], "saddle 3": ["N 1.293 1.293 -0.302", "Si 0.382 0.181 0.696", "N -1.085 0.294 -0.669", "F 1.729 -0.062 1.729", "N -0.655 0.723 1.995", "Si -0.386 0.039 3.580", "Si -1.814 2.015 1.894", "O 0.667 -1.179 -3.596", "O 0.340 -1.464 0.326", "O 2.399 -0.003 -2.382", "O -0.371 -2.812 -1.905", "H 2.086 1.733 0.167", "H 0.781 2.013 -0.812", "H -1.429 1.237 -0.879", "H -1.898 -0.267 -0.397", "H 0.698 0.708 4.342", "H -0.095 -1.411 3.492", "H -1.646 0.217 4.351", "H -3.204 1.522 1.707", "H -1.775 2.819 3.141", "H -1.481 2.890 0.742", "H 0.001 -0.540 -3.901", "H -0.763 -0.089 -1.564", "H 1.497 -0.609 -3.001", "H -0.172 -2.364 -1.043", "H 1.002 -1.987 0.802", "H 3.042 -0.647 -2.044", "H 1.997 0.470 -1.562", "H -1.337 -2.887 -1.946", "H 0.196 -1.831 -2.959"], "intermediate 3": ["N 0.362 2.276 -0.455", "Si -0.933 0.805 -0.484", "N -2.435 -0.427 -0.387", "F -2.021 1.934 -0.956", "N -0.141 -0.035 -1.778", "Si 1.165 -1.133 -1.395", "Si -0.637 0.208 -3.435", "O -0.332 -2.130 2.184", "O -0.587 0.403 1.066", "O 1.599 1.217 2.284", "O 2.224 -1.364 2.901", "H 0.116 3.006 0.223", "H 1.312 1.972 -0.216", "H -2.131 -1.382 -0.170", "H -2.967 -0.480 -1.262", "H 2.036 -0.528 -0.359", "H 1.952 -1.379 -2.625", "H 0.658 -2.429 -0.878", "H -2.119 0.182 -3.521", "H -0.171 1.520 -3.954", "H -0.071 -0.876 -4.268", "H -3.107 -0.164 0.343", "H -0.929 -2.235 2.940", "H 1.326 -1.733 2.716", "H 0.424 2.741 -1.367", "H -0.559 -1.253 1.800", "H 1.909 0.328 2.599", "H 1.448 1.739 3.086", "H 2.399 -1.571 3.831", "H 0.211 0.788 1.537"], "saddle 4": ["N 0.426 2.356 0.623", "Si 0.240 0.636 -0.207", "N -0.532 -0.884 -1.130", "F -0.076 1.474 -1.607", "N 1.923 0.216 -0.381", "Si 2.660 -0.707 0.900", "Si 2.803 0.731 -1.793", "O -1.696 -2.252 1.684", "O -0.267 0.071 1.267", "O -2.382 1.542 -0.061", "O -3.458 -0.997 -0.042", "H -0.499 2.773 0.775", "H 0.968 3.021 0.063", "H -0.237 -1.776 -0.720", "H -1.560 -0.888 -1.117", "H 2.683 0.038 2.184", "H 1.948 -1.990 1.125", "H 4.059 -1.011 0.514", "H 2.218 0.166 -3.036", "H 4.206 0.269 -1.679", "H 2.803 2.211 -1.923", "H -0.250 -0.906 -2.115", "H -1.329 -3.095 1.370", "H -1.901 -2.398 2.622", "H 0.877 2.289 1.541", "H -2.983 -1.521 0.641", "H -0.732 -0.789 1.370", "H -2.627 1.930 -0.914", "H -4.397 -1.209 0.062", "H -2.889 0.699 -0.016"], "intermediate 4": ["N 2.151 0.745 -0.655", "Si 0.364 -0.005 -0.525", "N -1.313 -0.974 -0.446", "F 0.438 -0.341 -2.185", "N -0.445 1.580 -0.760", "Si -0.848 2.112 -2.359", "Si -0.810 2.529 0.644", "O 0.529 -3.393 1.436", "O 1.271 -1.724 -0.386", "O 0.383 0.041 1.189", "O -0.908 -1.620 2.914", "H 2.893 0.080 -0.415", "H 2.346 1.068 -1.608", "H -1.222 -1.966 -0.204", "H -1.804 -0.938 -1.344", "H -1.774 1.180 -3.057", "H 0.347 2.292 -3.227", "H -1.531 3.428 -2.277", "H 0.397 2.888 1.434", "H -1.428 3.806 0.199", "H -1.784 1.877 1.559", "H -1.945 -0.565 0.248", "H -0.028 -2.858 2.059", "H 1.251 -3.755 1.973", "H 2.271 1.560 -0.045", "H 1.351 -2.223 -1.215", "H -0.544 -0.923 2.315", "H 1.237 0.114 1.637", "H -1.863 -1.633 2.744", "H 1.017 -2.382 0.354"], "saddle 5": ["N 2.739 -1.190 -0.030", "Si 0.815 -0.705 0.278", "N 0.806 -0.369 -1.669", "F 0.480 -2.340 -0.124", "N -1.033 -0.330 0.403", "Si -1.517 0.306 1.968", "Si -2.124 -1.547 -0.234", "O 1.027 -1.031 1.958", "O 1.343 0.948 0.467", "O 0.422 2.999 -0.785", "O -1.635 1.790 -1.152", "H 2.859 -2.150 -0.366", "H 3.237 -1.128 0.861", "H -0.131 -0.262 -2.068", "H 1.237 -1.137 -2.191", "H -2.856 0.935 1.797", "H -1.673 -0.741 3.009", "H -0.595 1.357 2.449", "H -3.502 -0.985 -0.182", "H -1.811 -1.829 -1.655", "H -2.152 -2.815 0.535", "H 1.317 0.484 -1.916", "H 0.736 -1.912 2.227", "H 0.918 3.146 -1.607", "H 3.240 -0.578 -0.681", "H 1.537 1.179 1.385", "H 0.883 2.235 -0.291", "H -1.453 0.968 -0.540", "H -2.419 2.255 -0.813", "H -0.697 2.447 -1.033"], "intermediate 5": ["N 2.732 -1.263 -0.052", "Si 0.887 -0.697 0.272", "N 0.791 -0.295 -1.639", "F 0.438 -2.294 -0.123", "N -1.058 -0.268 0.421", "Si -1.482 0.377 2.057", "Si -2.165 -1.595 -0.117", "O 0.985 -1.022 1.950", "O 1.349 0.947 0.474", "O 0.344 3.220 -0.611", "O -1.549 1.625 -1.700", "H 2.850 -1.885 -0.859", "H 3.084 -1.778 0.760", "H -0.019 0.279 -1.909", "H 0.751 -1.142 -2.214", "H -2.765 1.097 1.865", "H -1.704 -0.762 2.967", "H -0.470 1.324 2.547", "H -3.536 -1.038 -0.019", "H -1.871 -1.922 -1.524", "H -2.045 -2.744 0.796", "H 1.612 0.236 -1.949", "H 0.796 -1.936 2.202", "H 0.994 3.577 -1.234", "H 3.366 -0.468 -0.189", "H 1.590 1.171 1.383", "H 0.767 2.409 -0.227", "H -1.260 0.512 -0.244", "H -2.451 1.977 -1.706", "H -0.964 2.357 -1.379"], "saddle 6": ["N 1.817 -0.025 -0.150", "Si 0.387 0.923 -0.991", "N 1.501 1.508 -2.397", "F -0.980 1.678 -1.615", "N -1.217 0.071 0.998", "Si -0.675 0.768 2.515", "Si -2.863 0.284 0.432", "O 0.658 2.148 0.119", "O -0.092 -0.572 -1.613", "O -0.177 -3.103 -0.532", "O 0.998 -2.106 1.721", "H 2.494 0.607 0.287", "H 1.506 -0.685 0.593", "H 1.833 0.738 -2.991", "H 2.334 2.012 -2.070", "H -1.177 2.161 2.566", "H 0.796 0.736 2.634", "H -1.246 0.029 3.673", "H -3.845 -0.365 1.343", "H -3.158 1.733 0.395", "H -3.008 -0.327 -0.908", "H 1.000 2.155 -3.018", "H 0.008 2.865 0.093", "H 0.328 -3.707 -1.096", "H 2.335 -0.609 -0.816", "H -0.902 -0.539 -2.142", "H -0.117 -2.223 -0.974", "H -0.934 -0.911 0.923", "H 1.760 -2.606 2.048", "H 0.635 -2.639 0.972"], "the products' complex": ["N -0.043 -2.083 -1.437", "Si -0.132 -0.247 -2.050", "N -0.038 1.581 -2.645", "F 1.448 -0.119 -1.632", "N 0.505 1.006 1.537", "Si -0.427 1.500 2.922", "Si 2.163 1.437 1.214", "O 0.302 -1.893 1.480", "O -0.508 -0.675 -3.597", "O -1.234 0.201 -0.927", "O -2.340 -1.517 0.822", "H 0.201 -2.132 -0.431", "H 0.668 -2.624 -1.940", "H -0.935 1.910 -3.019", "H 0.657 1.716 -3.388", "H 0.382 1.254 4.140", "H -0.801 2.940 2.896", "H -1.672 0.698 2.961", "H 2.265 2.392 0.083", "H 2.985 0.243 0.900", "H 2.695 2.071 2.445", "H 0.214 2.221 -1.885", "H 0.507 -0.942 1.634", "H 0.779 -2.389 2.162", "H -0.076 0.884 0.697", "H -0.661 -1.604 -3.821", "H -1.676 -0.452 -0.317", "H -0.927 -2.593 -1.546", "H -1.489 -1.776 1.246", "H -2.812 -1.007 1.498"]}, "run_times": ["search by a learned potential (OrbMol-v2) plus a model of solvation (30 atoms): 630 s on 32 vCPUs (AMD EPYC).", "convergence of saddles, with the descents to their ends, by B3LYP-D4 in C-PCM water, in PySCF, 12 runs (30 atoms): 484 to 1,009 s each on 8 vCPUs (AMD EPYC, Intel Xeon).", "relaxation of the lowest candidates by B3LYP-D4 in C-PCM water, in PySCF, 8 runs (17 to 30 atoms): 243 to 597 s each on 8 vCPUs (AMD EPYC, Intel Xeon).", "vibrations by B3LYP-D4 in C-PCM water, in PySCF, 13 runs (30 atoms): 529 to 1,018 s each on 32 vCPUs (AMD EPYC, Intel Xeon).", "search by a learned potential (OrbMol-v2) plus a model of solvation, 2 runs (13 to 17 atoms): 186 to 310 s each on 16 vCPUs (AMD EPYC).", "vibrations by B3LYP-D4 in C-PCM water, in PySCF (17 atoms): 257 s on 16 vCPUs (AMD EPYC).", "relaxation of the lowest candidates by B3LYP-D4 in C-PCM water, in PySCF, 4 runs (3 to 13 atoms): 17 to 107 s each on 4 vCPUs (AMD EPYC).", "vibrations by B3LYP-D4 in C-PCM water, in PySCF, 4 runs (3 to 13 atoms): 7 to 149 s each on 4 vCPUs (AMD EPYC, Intel Xeon).", "search by a learned potential (OrbMol-v2) plus a model of solvation, 3 runs (3 to 10 atoms): 10 to 133 s each on 4 vCPUs (AMD EPYC).", "def2-TZVPD single points in PySCF, in four functionals in SMD water, and in ωB97M-V also in C-PCM and a vacuum, 18 runs (3 to 30 atoms): 18 to 1,293 s each on 4 vCPUs (AMD EPYC, Intel Xeon)."]}